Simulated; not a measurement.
{"formula": "PrScO3", "space_group": "Pnma", "property": "the electronic and static permittivities, Born charges and optical vibrations at Γ", "method": {"name": "a repeat of the dielectric response, starting from the crystal as relaxed in r²SCAN", "program": "VASP 6.6.1", "run_in": "r²SCAN", "the_first_calculation_was_run_in": "r²SCAN", "as_run": ["VASP calculated the response to a field from finite fields, and the vibrations at Γ from displacements in r²SCAN, for the crystal as our DFT code relaxed it."], "by_quantity": ["birefringence: r²SCAN, of the electrons alone, at long wavelengths; in size", "refractive index: r²SCAN, of the electrons alone, at long wavelengths"], "the_first_calculation_in_general": "Perturbation theory gives the electronic permittivity and, except in most magnets, the Born charges. Where it can't take the ground state's functional, another stands in. Harmonic vibrations give the ions' part. Against measurements, r²SCAN's electronic permittivity was typically 5% off (HSE06's 2%), at worst 31% high or 66% low, and the top frequency 3%. Across 120 crystals, r²SCAN's static permittivity was typically 4% off below 20, and 21% above. Our DFT code gives the electrons' response and force constants. A repeat uses VASP. Our own scripts take slopes where runs give only forces or Berry phases, impose symmetry and sum rules, find the modes, and apply Gonze and Lee's formulas.", "caveats": ["VASP's response to a field is on a fixed k-mesh, and unlike our DFT code's has no test of its own error.", "Our PAW files hold the 4f electrons of Pr in the core, as those of a trivalent ion, so its 4f moments and levels are left out unless a method treats that shell by name."]}, "notes": ["VASP calculated the response to a field from finite fields, and the vibrations at Γ from displacements in r²SCAN, for the crystal as our DFT code relaxed it.", "VASP's response to a field is on a fixed k-mesh, and unlike our DFT code's has no test of its own error. We set its finite fields up to 2.5 times as strong as those from which VASP warns of tunnelling.", "The f projector that our DFT code uses for Pr was set by agreement with VASP, so the two codes aren't wholly independent here."], "values": {"electronic_permittivity": 4.55, "static_permittivity": 24.5, "refractive_index": 2.133, "birefringence": 0.052, "lowest_optical_vibration_at_Γ_in_cm⁻¹": 93, "highest_vibration_at_Γ_without_the_longitudinal_shift_in_cm⁻¹": 670, "highest_vibration_at_Γ_with_the_longitudinal_shift_in_cm⁻¹": 670}, "structure": {"cell": {"a": 5.812, "b": 8.054, "c": 5.618}, "sites": [["Pr", "4c", 0.0536, 0.25, 0.4855], ["Sc", "4a", 0, 0, 0], ["O", "4c", 0.4638, 0.25, 0.603], ["O", "8d", 0.2023, 0.5548, 0.7017]], "relaxed_in": "r²SCAN", "starting_structure": "a measured one from the Crystallography Open Database"}, "notes_on_the_results": {"notes": ["Electronic permittivity ε∞, with the ions held: 4.58 along a, 4.42 along b and 4.64 along c, with a mean of 4.55. Well below the gap and above the vibrations, the mean gives a refractive index of 2.133, and the birefringence is 0.052.", "Born charges in e, as means over directions: Pr +4.00, Sc +3.98, O1 −2.68 (principal values −3.16, −2.86 and −2.02), O2 −2.65 (principal values −3.30, −2.47 and −2.19).", "Static permittivity, with the ions free and the cell held: 22.8 along a, 24.3 along b and 26.4 along c, with a mean of 24.5. Of the 20.0 that the ions add to the mean, 3.84 comes from the vibration at 168 cm⁻¹ (kinetic energy 54% O, 31% Pr and 15% Sc), 3.49 from that at 152 cm⁻¹ (63% O, 23% Pr and 13% Sc) and 2.33 from that at 192 cm⁻¹ (39% O, 37% Pr and 23% Sc). The lowest vibration that adds 0.1 or more is at 107 cm⁻¹ (82% Pr and 13% Sc), and adds 0.19. The polar vibrations' mean frequency, weighted by what each adds and taken over inverse squares, is 204 cm⁻¹.", "Optical vibrations at Γ, without the longitudinal shift, run from 93 to 670 cm⁻¹, and number 57. The lowest one's kinetic energy is 84% Pr and 11% O, and the highest one's 100% O. With the field that a long polar wave brings, the polar vibrations reach 655 cm⁻¹ at most, so the highest frequency is still the 670 of one that isn't polar."]}, "run_times": {"this_calculation": ["VASP, r²SCAN finite-field permittivity and Born charges with their ground state (20 atoms, 48 k-points): 67 min on 16 vCPUs (AMD EPYC).", "VASP, r²SCAN forces in one displaced cell for Γ phonons, 17 runs (20 atoms, 36 k-points): 96 s to 4.0 min each on 16 vCPUs, summing to 48 min.", "Together these used 31 vCPU-hours."]}}